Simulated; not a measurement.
{"material": "amorphous Zn₀.₈Ga₀.₂O₁.₁ on GaN", "family": "amorphous insulators on GaN and silicon carbide", "design": {"channel": "GaN", "host": "Zn", "guest": "Ga", "share": 0.2, "nitrogen": 0}, "what": "one cell of amorphous Zn₀.₈Ga₀.₂O₁.₁", "formula": "Ga14Zn56O77", "method": "Quenched from the melt with the learned potential PET-MAD, which also gave the vibrations, and relaxed with its cell in r²SCAN (our DFT code). The gap with vibrations is from one snapshot, so its difference from the gap at rest is noisy. A gap is at Γ. It passes over one filled level for every 20 anions, and up to as many empty ones that are spread over fewer than ten atoms. The optical permittivity is from r²SCAN in VASP.", "check_against_measurements": {"summary": "Barriers for holes were compared with 18 photoemission values from three groups, mostly of simple oxides on GaN. A change of insulator within one group's values was 0.63 eV off, against 1.03 eV for predicting no change, but among the metal oxides alone it was hardly better than predicting no change. Barriers for electrons failed the same check (1.6 eV off, no better than no change), and oxynitrides, the interface's own dipole and the other properties are unchecked.", "properties": {"barrier for holes": {"bar": "missed, with an error in a change of 0.63 eV, where 0.5 was allowed and predicting no change gives 1.03", "least_change_taken_as_resolved": "0.65 eV"}}, "failed": {"barrier for electrons": "an error in a change of 1.63 eV, against a bar of 0.50 and 1.60 for predicting no change"}}, "known_limit": "Against 12 measured cases on GaN and SiC, ten of this method's conduction edges were within about 0.8 eV, as often high as low. MgO's was about 3 eV too low, and that of an oxide of Al and Ti 1.5 eV too high. So a change in the barrier for electrons between insulators was no better than predicting none.", "caveats": ["By our own rule, a cell is partly crystallised if its cations' strongest Bragg peak is over half a perfect crystal's. Glassy ones have 0.15 to 0.4 of it, and some lie between.", "The hybrid's gaps of these glasses can miss those of real films by about 2 eV either way. Silica's is 9.9 eV against a measured 8.9 (Afanas'ev and Stesmans, 2000), and MgO's barriers on GaN are 2.3 eV for holes and 0.1 for electrons, against a measured 1.2 and 2.8 (Supardan and colleagues, 2019)."], "quench_ps": 15.6, "partly_crystallised": false, "density_g_cm3": 5.187, "optical_permittivity_zz": 3.92, "gap_ev": {"r2scan": 1.492, "hse06": 2.722, "dielectric_dependent_pbe0": 3.494, "dielectric_dependent_pbe0_with_vibrations": 3.393}, "cations": {"Ga": {"anions_around": 4.214, "median_bond_angstrom": 1.853}, "Zn": {"anions_around": 4.0, "median_bond_angstrom": 1.984}}, "largest_force_left_ev_angstrom": 0.049, "structure_from_learned_potential": {"lattice_angstrom": [[12.36, 0.0, 0.0], [0.0, 12.36, 0.0], [0.0, 0.0, 12.36]], "sites_fractional": [["Zn", 0.6839, 0.1005, 0.0535], ["Zn", 0.4826, 0.4419, 0.8315], ["O", 0.3597, 0.313, 0.1586], ["O", 0.523, 0.6418, 0.3295], ["O", 0.6955, 0.9373, 0.0365], ["O", 0.4699, 0.5198, 0.5307], ["O", 0.5555, 0.3452, 0.9407], ["O", 0.4201, 0.2726, 0.5578], ["O", 0.7443, 0.1572, 0.746], ["Zn", 0.8712, 0.1441, 0.849], ["Zn", 0.9668, 0.0902, 0.231], ["Ga", 0.6212, 0.43, 0.0434], ["O", 0.3252, 0.5188, 0.2846], ["Ga", 0.2479, 0.1447, 0.8768], ["Zn", 0.8164, 0.4651, 0.2281], ["Zn", 0.1479, 0.7921, 0.0065], ["O", 0.0801, 0.1202, 0.5251], ["O", 0.5112, 0.3685, 0.3355], ["O", 0.5549, 0.7298, 0.6997], ["Zn", 0.9187, 0.8526, 0.3828], ["O", 0.9474, 0.7285, 0.2904], ["O", 0.9169, 0.3815, 0.1062], ["Zn", 0.5514, 0.9486, 0.9567], ["O", 0.216, 0.203, 0.7434], ["Zn", 0.2222, 0.7806, 0.4712], ["Zn", 0.5739, 0.5161, 0.4124], ["O", 0.5924, 0.0908, 0.5726], ["O", 0.7038, 0.3703, 0.1549], ["Ga", 0.4279, 0.4305, 0.2268], ["Zn", 0.9054, 0.9583, 0.0343], ["Ga", 0.7263, 0.7862, 0.0281], ["O", 0.219, 0.6348, 0.8719], ["O", 0.3486, 0.4183, 0.7467], ["Zn", 0.4726, 0.2229, 0.0126], ["Zn", 0.3665, 0.4232, 0.5871], ["Zn", 0.5272, 0.6468, 0.1735], ["Zn", 0.3098, 0.9792, 0.3408], ["Zn", 0.9384, 0.5782, 0.7656], ["O", 0.6079, 0.4988, 0.7512], ["Ga", 0.6879, 0.5879, 0.8423], ["O", 0.7289, 0.5012, 0.9617], ["Zn", 0.6136, 0.2742, 0.2483], ["Zn", 0.206, 0.4439, 0.3557], ["Zn", 0.8241, 0.5949, 0.4555], ["O", 0.6368, 0.7481, 0.1391], ["Zn", 0.6456, 0.2264, 0.8583], ["Zn", 0.4604, 0.7802, 0.3793], ["Zn", 0.2241, 0.4914, 0.803], ["O", 0.5352, 0.8723, 0.4904], ["Zn", 0.4523, 0.0802, 0.2019], ["Zn", 0.8125, 0.2563, 0.6486], ["O", 0.5581, 0.1105, 0.939], ["Zn", 0.4161, 0.2466, 0.4046], ["O", 0.0796, 0.6841, 0.0852], ["Zn", 0.9199, 0.9074, 0.7361], ["Zn", 0.4852, 0.0753, 0.7952], ["Zn", 0.6761, 0.8336, 0.4426], ["Zn", 0.2073, 0.7364, 0.7493], ["O", 0.4331, 0.0953, 0.3578], ["O", 0.1667, 0.8512, 0.8626], ["Zn", 0.0774, 0.9826, 0.8556], ["O", 0.9178, 0.9939, 0.8808], ["O", 0.6739, 0.1905, 0.3616], ["O", 0.1627, 0.6892, 0.6095], ["Zn", 0.6588, 0.8233, 0.7739], ["O", 0.6854, 0.5618, 0.5194], ["Zn", 0.8202, 0.26, 0.0959], ["O", 0.9747, 0.226, 0.7495], ["Zn", 0.6193, 0.8962, 0.1885], ["Zn", 0.3535, 0.2593, 0.7126], ["O", 0.4681, 0.5826, 0.9027], ["O", 0.0655, 0.3604, 0.547], ["O", 0.2728, 0.0787, 0.2058], ["O", 0.8144, 0.1165, 0.1625], ["O", 0.8189, 0.4441, 0.3791], ["Zn", 0.9558, 0.3765, 0.4323], ["O", 0.4369, 0.8338, 0.9493], ["Zn", 0.1162, 0.9677, 0.5447], ["O", 0.6576, 0.9476, 0.328], ["Zn", 0.3536, 0.59, 0.441], ["Zn", 0.7556, 0.0708, 0.3061], ["O", 0.4872, 0.9528, 0.1207], ["O", 0.5061, 0.2248, 0.7491], ["O", 0.8945, 0.008, 0.3598], ["Zn", 0.2808, 0.6796, 0.2422], ["O", 0.8032, 0.7598, 0.4753], ["Ga", 0.3836, 0.8439, 0.1103], ["O", 0.369, 0.6886, 0.1146], ["O", 0.0552, 0.9812, 0.6971], ["O", 0.3429, 0.0342, 0.8428], ["Zn", 0.0853, 0.1383, 0.683], ["O", 0.0306, 0.846, 0.4916], ["O", 0.8718, 0.8027, 0.0541], ["O", 0.232, 0.4728, 0.9927], ["O", 0.7869, 0.6124, 0.7304], ["O", 0.6823, 0.7281, 0.8982], ["O", 0.7728, 0.206, 0.9581], ["O", 0.9651, 0.5421, 0.9164], ["O", 0.8538, 0.5867, 0.1361], ["Zn", 0.0298, 0.3412, 0.2104], ["O", 0.2455, 0.9345, 0.4698], ["Zn", 0.132, 0.2436, 0.4529], ["O", 0.0172, 0.2184, 0.3148], ["Zn", 0.1682, 0.0229, 0.0938], ["O", 0.3511, 0.8089, 0.7477], ["Zn", 0.5522, 0.0268, 0.4373], ["Ga", 0.9421, 0.7087, 0.1455], ["Zn", 0.5606, 0.5972, 0.6253], ["O", 0.9808, 0.5999, 0.5041], ["O", 0.3696, 0.7314, 0.5008], ["O", 0.1874, 0.6743, 0.3595], ["O", 0.5788, 0.9535, 0.7881], ["Ga", 0.0222, 0.7287, 0.5775], ["O", 0.8707, 0.2498, 0.502], ["O", 0.0807, 0.4851, 0.7294], ["O", 0.1377, 0.088, 0.9517], ["O", 0.5133, 0.497, 0.1232], ["O", 0.0544, 0.4566, 0.3196], ["Zn", 0.3412, 0.5959, 0.9875], ["O", 0.0219, 0.9875, 0.1328], ["Zn", 0.7371, 0.3074, 0.4377], ["O", 0.2565, 0.8958, 0.0489], ["Ga", 0.2574, 0.3402, 0.0442], ["O", 0.5583, 0.1776, 0.1404], ["Zn", 0.6827, 0.025, 0.6832], ["O", 0.3271, 0.2468, 0.9523], ["Ga", 0.3161, 0.8928, 0.8756], ["Ga", 0.0043, 0.3593, 0.6875], ["Ga", 0.5596, 0.2307, 0.6069], ["O", 0.2559, 0.281, 0.3647], ["O", 0.3618, 0.8409, 0.2679], ["O", 0.2499, 0.482, 0.5022], ["Ga", 0.2487, 0.222, 0.2287], ["Zn", 0.4437, 0.8134, 0.6138], ["O", 0.773, 0.8912, 0.6841], ["Zn", 0.1051, 0.5732, 0.9729], ["Zn", 0.9418, 0.1255, 0.4486], ["Zn", 0.1202, 0.5248, 0.5739], ["O", 0.9521, 0.7433, 0.7068], ["Ga", 0.8712, 0.4979, 0.0172], ["Zn", 0.461, 0.7188, 0.8324], ["O", 0.1512, 0.2797, 0.1306], ["Zn", 0.0431, 0.6187, 0.3497], ["Zn", 0.8004, 0.7389, 0.635], ["Zn", 0.7285, 0.4675, 0.6424], ["O", 0.6679, 0.3267, 0.58], ["O", 0.8647, 0.4085, 0.6873]]}, "structure_after_r2scan": {"lattice_angstrom": [[12.534, 0.01, 0.092], [0.01, 12.237, -0.049], [0.092, -0.049, 12.253]], "sites_fractional": [["Zn", 0.6735, 0.1005, 0.048], ["Zn", 0.4877, 0.4307, 0.8292], ["O", 0.3879, 0.3102, 0.1487], ["O", 0.5164, 0.6388, 0.3348], ["O", 0.6828, 0.9404, 0.0353], ["O", 0.4748, 0.5274, 0.5346], ["O", 0.5585, 0.3417, 0.9417], ["O", 0.4304, 0.2715, 0.5526], ["O", 0.7435, 0.1558, 0.741], ["Zn", 0.8614, 0.1395, 0.8484], ["Zn", 0.9806, 0.0512, 0.2192], ["Ga", 0.6282, 0.4266, 0.0423], ["O", 0.3302, 0.5125, 0.2837], ["Ga", 0.2439, 0.1489, 0.8717], ["Zn", 0.8135, 0.4588, 0.2228], ["Zn", 0.1183, 0.8267, 0.035], ["O", 0.0906, 0.1291, 0.5259], ["O", 0.5169, 0.3676, 0.3373], ["O", 0.5459, 0.7338, 0.698], ["Zn", 0.9226, 0.8496, 0.39], ["O", 0.9426, 0.7276, 0.2887], ["O", 0.9167, 0.3759, 0.0935], ["Zn", 0.5429, 0.9476, 0.9551], ["O", 0.2151, 0.2026, 0.734], ["Zn", 0.2111, 0.7819, 0.4586], ["Zn", 0.5767, 0.5128, 0.4142], ["O", 0.607, 0.0941, 0.5552], ["O", 0.7094, 0.3629, 0.1497], ["Ga", 0.4383, 0.4296, 0.2241], ["Zn", 0.8882, 0.9658, 0.0368], ["Ga", 0.7177, 0.7894, 0.0352], ["O", 0.2348, 0.6292, 0.8747], ["O", 0.3584, 0.4063, 0.7494], ["Zn", 0.4715, 0.2272, 0.021], ["Zn", 0.3822, 0.4241, 0.5925], ["Zn", 0.5307, 0.6504, 0.1774], ["Zn", 0.3042, 0.9799, 0.3391], ["Zn", 0.9014, 0.5953, 0.7726], ["O", 0.6094, 0.4865, 0.7462], ["Ga", 0.6558, 0.5919, 0.8502], ["O", 0.7274, 0.5038, 0.9571], ["Zn", 0.6169, 0.2716, 0.2508], ["Zn", 0.2092, 0.444, 0.3566], ["Zn", 0.817, 0.6045, 0.4428], ["O", 0.6366, 0.7566, 0.1552], ["Zn", 0.6403, 0.2217, 0.8545], ["Zn", 0.4505, 0.78, 0.3781], ["Zn", 0.2412, 0.4659, 0.8354], ["O", 0.5283, 0.8699, 0.4855], ["Zn", 0.4381, 0.0913, 0.1977], ["Zn", 0.8241, 0.2383, 0.6374], ["O", 0.5469, 0.111, 0.9383], ["Zn", 0.4072, 0.2486, 0.398], ["O", 0.0698, 0.6883, 0.0816], ["Zn", 0.9128, 0.9059, 0.736], ["Zn", 0.474, 0.0712, 0.7977], ["Zn", 0.6699, 0.8384, 0.4369], ["Zn", 0.2018, 0.7312, 0.7571], ["O", 0.4283, 0.0944, 0.3567], ["O", 0.1539, 0.8479, 0.871], ["Zn", 0.0702, 0.9814, 0.8579], ["O", 0.9129, 0.9928, 0.8806], ["O", 0.7255, 0.2077, 0.3321], ["O", 0.1536, 0.6725, 0.6216], ["Zn", 0.6544, 0.8222, 0.7761], ["O", 0.6889, 0.557, 0.5184], ["Zn", 0.8252, 0.2461, 0.0972], ["O", 0.9598, 0.2334, 0.746], ["Zn", 0.6084, 0.9099, 0.1905], ["Zn", 0.3574, 0.2483, 0.7035], ["O", 0.4879, 0.5833, 0.8975], ["O", 0.0695, 0.3772, 0.5654], ["O", 0.2606, 0.0808, 0.2113], ["O", 0.8397, 0.0901, 0.1438], ["O", 0.8278, 0.4526, 0.3741], ["Zn", 0.9642, 0.4174, 0.4552], ["O", 0.4307, 0.8345, 0.9478], ["Zn", 0.1122, 0.9685, 0.5484], ["O", 0.6602, 0.9579, 0.3279], ["Zn", 0.3608, 0.5861, 0.4407], ["Zn", 0.7726, 0.0647, 0.2999], ["O", 0.4769, 0.9564, 0.1232], ["O", 0.5098, 0.2173, 0.7416], ["O", 0.9094, 0.0067, 0.3603], ["Zn", 0.284, 0.6703, 0.2394], ["O", 0.7965, 0.7672, 0.4687], ["Ga", 0.3795, 0.8431, 0.1096], ["O", 0.3761, 0.6867, 0.1148], ["O", 0.0453, 0.9848, 0.6963], ["O", 0.3315, 0.0311, 0.839], ["Zn", 0.0752, 0.1428, 0.6863], ["O", 0.0398, 0.8322, 0.4931], ["O", 0.8607, 0.8071, 0.058], ["O", 0.252, 0.4687, 0.9991], ["O", 0.7542, 0.6346, 0.7358], ["O", 0.6647, 0.7351, 0.9085], ["O", 0.7645, 0.2018, 0.9591], ["O", 0.9609, 0.5555, 0.9114], ["O", 0.8506, 0.5834, 0.1336], ["Zn", 0.0306, 0.3597, 0.195], ["O", 0.2383, 0.9366, 0.4687], ["Zn", 0.1584, 0.2659, 0.5028], ["O", 0.0394, 0.1864, 0.2854], ["Zn", 0.1768, 0.0349, 0.0842], ["O", 0.3401, 0.8077, 0.7494], ["Zn", 0.5441, 0.0241, 0.4327], ["Ga", 0.9336, 0.7087, 0.1423], ["Zn", 0.573, 0.5988, 0.6277], ["O", 0.9684, 0.5955, 0.4916], ["O", 0.3541, 0.732, 0.4983], ["O", 0.1843, 0.6668, 0.3525], ["O", 0.5735, 0.9552, 0.7819], ["Ga", 0.0197, 0.7108, 0.5773], ["O", 0.8926, 0.2629, 0.4992], ["O", 0.1098, 0.4622, 0.759], ["O", 0.1309, 0.0968, 0.9472], ["O", 0.5269, 0.5006, 0.1256], ["O", 0.0595, 0.4518, 0.3202], ["Zn", 0.3538, 0.5937, 0.987], ["O", 0.0381, 0.9548, 0.1083], ["Zn", 0.759, 0.3157, 0.4337], ["O", 0.2577, 0.8998, 0.0459], ["Ga", 0.2732, 0.3368, 0.0589], ["O", 0.5646, 0.169, 0.1466], ["Zn", 0.676, 0.0236, 0.677], ["O", 0.3252, 0.2424, 0.9521], ["Ga", 0.3029, 0.8899, 0.8825], ["Ga", 0.0042, 0.3734, 0.7083], ["Ga", 0.5689, 0.2313, 0.6005], ["O", 0.2495, 0.2763, 0.3739], ["O", 0.3532, 0.8391, 0.2679], ["O", 0.2617, 0.4708, 0.5054], ["Ga", 0.1855, 0.2015, 0.2596], ["Zn", 0.4323, 0.8067, 0.6123], ["O", 0.7681, 0.8935, 0.6846], ["Zn", 0.1035, 0.5984, 0.9529], ["Zn", 0.9671, 0.1426, 0.4301], ["Zn", 0.1556, 0.5134, 0.6114], ["O", 0.9388, 0.7404, 0.7001], ["Ga", 0.8689, 0.4989, 0.0095], ["Zn", 0.4521, 0.7221, 0.83], ["O", 0.161, 0.2934, 0.1433], ["Zn", 0.0408, 0.6186, 0.3428], ["Zn", 0.7909, 0.7433, 0.6269], ["Zn", 0.7346, 0.4633, 0.6466], ["O", 0.6852, 0.3208, 0.5779], ["O", 0.8811, 0.4516, 0.6934]]}, "run_times": ["r²SCAN and HSE06 on the channel's crystal in our DFT code (4 atoms): 11 s on 16 vCPUs (Intel Xeon).", "melt, quench and vibrations of the glass with PET-MAD, 6 runs (147 atoms): 1,848 to 3,832 s each on 4 vCPUs (AMD EPYC, Intel Xeon).", "r²SCAN relaxation of the glass in our DFT code, 6 runs (147 atoms): 253 to 1,046 s each on 16 vCPUs (Intel Xeon).", "levels of the glass in our DFT code, once with HSE06 and twice with dielectric-dependent PBE0, 6 runs (147 atoms): 1,104 to 1,417 s each on 16 vCPUs (Intel Xeon).", "melt and quench of the insulator on the channel with PET-MAD, 10 runs (324 atoms): 1,195 to 1,860 s each on 16 vCPUs (AMD EPYC, Intel Xeon).", "r²SCAN relaxation of the stack in our DFT code, 10 runs (414 atoms): 522 to 1,761 s each on 16 vCPUs (Intel Xeon)."]}